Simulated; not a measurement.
{"formula": "Ag2CdSiSeS3", "space_group": "Cm", "property": "pair of antisites", "of": {"defect": "Ag and Cd on each other's sites", "charge": 0}, "method": {"name": "r²SCAN supercell, relaxed in a fixed cell", "program": "dft", "known_error": "It wasn't checked against measurement; in our tests larger cells changed it by up to 0.52 eV, and may change it by more where the two atoms aren't neighbours or leave their sites."}, "notes": ["Two nearby atoms of unlike elements, from among Ag, Cd and Si, were exchanged in a supercell of 64 atoms that repeats every 11.2 Å, and all atoms were relaxed in the fixed cell.", "Only the neutral defect was calculated, though in a crystal with a gap a charged one may cost less.", "The remaining notes are on the crystal's structure and ground state.", "r²SCAN puts Cu's and Ag's filled d levels too high, so such a compound's gap is typically 0.6 to 1.1 eV too narrow, and can close."], "values": {"energy_to_exchange_two_nearby_atoms_eV": 0.2}, "structure": {"cell": {"a": 8.005, "b": 7.876, "c": 7.055, "beta": 124.02}, "sites": [["Ag", "4b", 0, 0.2284, 0], ["Cd", "2a", 0.4811, 0, 0.4862], ["Si", "2a", 0.9773, 0, 0.4823], ["Se", "2a", 0.321, 0, 0.7285], ["S", "2a", 0.8676, 0, 0.6972], ["S", "4b", 0.3756, 0.2827, 0.2621]], "relaxed_in": "r²SCAN", "starting_structure": "a calculated one from the Open Quantum Materials Database"}, "ground_state": {"method": "r²SCAN", "program": "dft", "energy_above_hull_meV_per_atom": 25, "magnetic_order": "none"}, "notes_on_the_results": {"notes": ["The cheapest pair is Ag–Cd (4.14 Å), whose exchange takes 0.20 eV.", "The mean distance to the atoms that were nearest to each site goes from 2.57 to 2.59 Å with Cd on Ag's site (1 Se and 3 S) and from 2.60 to 2.59 Å with Ag on Cd's site (1 Se and 3 S).", "The crystal's gap in r²SCAN is 1.22 eV, and the swap leaves no level deep in it, and no free electrons or holes.", "A learned potential (PET-OMat) gave DFT its first guesses, and found no other low minimum by pushing the atoms around this pair, leaving aside any in which it goes back. Also relaxed: Ag–Cd (4.12 Å), at the same energy; Ag–Cd (4.10 Å), 0.01 eV higher; Ag–Cd (3.88 Å), 0.02 eV higher. Further pairs were relaxed only with that potential, which puts Cd–Si (3.94 Å), Cd–Si (3.99 Å), Cd–Si (4.02 Å) and 4 more higher, though it can misrank them."]}, "run_times": {"this_property": ["The learned potential PET-OMat, relaxations of a supercell with an antisite pair (64 atoms, 11 defect positions): 68 s on 16 vCPUs (AMD EPYC).", "r²SCAN relaxation in a fixed cell, 5 runs (64 atoms, 9 k-points): from 50 s (5 steps) to 76 s (6 steps) on 16 vCPUs (AMD EPYC), summing to 5.3 min.", "r²SCAN single point, 12 runs (64 atoms): from 37 s to 76 s (both of those: 12 k-points) on 16 vCPUs, summing to 12 min.", "r²SCAN single point, 2 runs (8 atoms): 6 s (72 k-points) and 14 s (96 k-points) on 4 vCPUs (AMD EPYC).", "Together these used 4.8 vCPU-hours.", "Its runs, timed or not, include those on the perfect crystal."]}}